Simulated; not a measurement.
{"formula": "BaNi2Si2", "space_group": "Cmcm", "property": "electric field gradients and quadrupole couplings", "method": {"name": "r²SCAN", "program": "our DFT code", "known_error": "In our tests on 74 crystals, 83 quadrupole couplings of various elements lay typically 10% from the measured ones, and within 25% four times in five, though small ones can be far off."}, "notes": ["The gradients are for atoms at rest. Vzz is the tensor's principal value of largest size. A coupling is the size of eQVzz/h, for the isotope's tabulated quadrupole moment Q (Stone, IAEA, INDC(NDS)-0833, 2021).", "The gradient at Ni is less sure than the known error says. In our repeats of gradients over 0.3 × 10²¹ V/m² that passed our other checks, our DFT code's and VASP's sizes differed by over a quarter at 17 of 48 sites of Ni and 12 of 44 of Ir, against 4% of all others."], "caution": "Some of these results are doubtful; see the notes after them.", "structure": {"cell": {"a": 6.45, "b": 5.326, "c": 11.484}, "sites": [["Ba", "4c", 0, 0.2029, 0.25], ["Ni", "8e", 0.204, 0, 0], ["Si", "8f", 0, 0.3113, 0.565]], "relaxed_in": "r²SCAN", "starting_structure": "a measured one from the Crystallography Open Database"}, "values": {"sites": {"Ba": {"Vzz_1e21_V_per_m2": -13.7, "asymmetry": 0.86, "Vzz_axis": "along c (towards a neighbouring Si)", "isotope": "137Ba", "quadrupole_coupling_size_MHz": 78.3, "highest_NQR_line_MHz": 43.7}, "Ni": {"Vzz_1e21_V_per_m2": 2.67, "asymmetry": 0.2, "isotope": "61Ni", "quadrupole_coupling_size_MHz": 10.5, "highest_NQR_line_MHz": 5.27}, "Si": {"Vzz_1e21_V_per_m2": 3.46, "asymmetry": 0.59}}}, "ground_state": {"method": "r²SCAN", "program": "our DFT code", "energy_above_hull_meV_per_atom": 0, "magnetic_order": "none"}, "notes_on_the_results": {"notes": ["At Ni and Si, a coarser mesh of k-points may change the gradient by up to a quarter, or by 0.04 × 10²¹ V/m² where it is small.", "Where the asymmetry is near 1, Vzz's sign and axis say little."]}, "run_times": {"this_property": ["Our DFT code, r²SCAN single point with electric field gradients, 2 runs (10 atoms): 10 s (1,000 k-points) and 23 s (2,048 k-points) on 16 vCPUs."]}}